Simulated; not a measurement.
{"formula": "Ba3Ir(CN)3", "space_group": "P6_3/m", "property": "point defect", "of": {"defect": "Si on N's site"}, "method": {"name": "r²SCAN supercell at one k-point, searched from several starting structures in PBEsol, relaxed in VASP, given its energies by single points in our DFT code, corrected for its size, and set against HSE06's band edges", "program": "VASP 6.6.1 for the supercells' structures, with our DFT code for their energies, our DFT code for the band edges and the permittivity, and pydefect 0.10.1 for the correction", "known_error": "Twenty-four acceptors' levels were 0.26 eV from measured ones on average, and mostly too deep; formation energies were 0.5 eV off for Schottky and Frenkel pairs, nearly all in halides, and a like calculation of neutral oxygen vacancies was 0.8 eV off. All those tests but the oxygen vacancies' had VASP's energies for the supercells, and not our DFT code's. The cells weren't relaxed again in our DFT code, which would usually change the energies only slightly."}, "notes": ["Charges from +1 to −1 were calculated, in a supercell of 60 atoms whose images lie 10.9 Å apart. There, at one mean-value k-point, away from Γ, VASP relaxed ten defect structures with PBEsol, and then, with r²SCAN, the best at each charge that the defect held. A relaxation stops, often at its first step in the second functional, once it is predicted to gain under 4 meV more in the first or 8 meV in the second, and that gain is counted. One that runs out of steps may have up to 50 meV left. The size correction (after Kumagai and Oba) uses a static permittivity of 11.6 to 14.3 by axis.", "Only the nearest neighbours are listed, so longer bonds may be left out."], "caution": "Some of these results are doubtful; see the notes after them.", "structure": {"cell": {"a": 9.267, "c": 5.793}, "sites": [["Ba", "6h", 0.3757, 0.0715, 0.25], ["Ir", "2c", "1/3", "2/3", 0.25], ["C", "6h", 0.1477, 0.6994, 0.25], ["N", "6h", 0.0303, 0.7262, 0.25]], "relaxed_in": "r²SCAN", "starting_structure": "a calculated one from the Materials Project"}, "values": {"host_band_gap_eV": 1.14, "stable_charges": [0, -1], "further_charges_may_be_stable": true, "transition_levels": [{"charges": "0/-1", "above_valence_band_eV": null, "below_conduction_band_eV": null}], "formation_energy_with_fermi_level_at_valence_band_top_eV": {"+1": 3.83, "0": null, "-1": 3.23}, "formation_energy_with_fermi_level_in_mid_gap_eV": 2.67, "growth_for_these_energies": {"favours_the_defect": "most", "chemical_potentials_from_elements_at_0_K_eV": {"Si": -1.36, "N": -2.0}, "in_equilibrium_with": ["solid BaC₆ from the Materials Project", "solid Ba₂C₃ from our own calculations", "solid BaIrSi from Alexandria", "solid BaSiN₂ from the Materials Project"]}}, "ground_state": {"method": "r²SCAN", "program": "our DFT code", "energy_above_hull_meV_per_atom": 0, "magnetic_order": "none"}, "notes_on_the_results": {"notes": ["Aligned by the mean electrostatic potential, HSE06's valence-band top lies 0.20 eV below r²SCAN's, and its conduction-band bottom 0.24 eV above r²SCAN's, whose gap is 0.69 eV with the supercell's settings. These values leave out spin–orbit coupling, which hardly changes the ground state's gap. Unless it is said below, a deep level stays put while those edges move, so its depth changes by that edge's shift.", "The formation energies and levels are from single points in our DFT code with r²SCAN, at the same k-point, on the structures that VASP relaxed: the perfect cell's and the defect's at charges of +1 and −1. The elements' energies are our DFT code's too, as the chemical potentials are. The structures, the spins, the orbitals that decide which states count and the band masses are VASP's. So are r²SCAN's own gap and band edges above.", "The level (0/−1) isn't settled: at a charge of 0, the search for a trapped hole found only one that is spread over many atoms, whose depth this method can't give. It isn't known whether the defect can turn positive.", "At a charge of −1, it has 1 C at 1.74 Å, where N had 1 C at 1.23 Å, and lies 0.8 Å off the site.", "At a charge of +1 it or the atoms near it can rearrange, but the best such structure that was found misses being stable by 0.72 eV where it comes nearest: it has 1 C at 1.81 Å and 1 N at 2.07 Å, where N had 1 C at 1.23 Å, and lies 1.8 Å off the site, and one C atom has moved 0.7 Å off its site.", "These numbers aren't settled, and are only for information. With the Fermi level at the valence-band top, the formation energy came out at 3.11 eV or less at a charge of 0. A bound isn't a run's energy, but that of the next charge with a weakly bound carrier added.", "N₂ is taken as no richer than at 1000 K and 1 bar, and all else is at 0 K. The supercell's shape and volume were held, and the strain around this Si reaches its images, so the formation energies may be too high or too low.", "The remaining notes are on the crystal's structure and ground state.", "At its size, the gap in r²SCAN is typically 20 to 40% too narrow, by our tests, and can be under half the real one."]}, "run_times": {"this_property": ["Our DFT code, r²SCAN single point, 4 runs: from 18 s (20 atoms, 36 k-points) to 53 s (60 atoms, 1 k-point) on 4 vCPUs, summing to 1.8 min.", "Our DFT code, HSE06 single point with band energies (20 atoms, 45 k-points, bands at 2 k-points): 2.6 min on 16 vCPUs (AMD EPYC).", "Our DFT code, HSE06 single point (20 atoms, 45 k-points): 1.8 min on 16 vCPUs (AMD EPYC).", "Our DFT code, r²SCAN single point with band energies (20 atoms, 80 k-points, bands at 4 k-points): 19 s on 4 vCPUs (AMD EPYC).", "Our DFT code, r²SCAN DFPT Γ-point phonons, permittivity and Born charges with their ground state (20 atoms, 96 k-points, further k-points of its own for the field's response): 99 s on 16 vCPUs (AMD EPYC).", "pydefect, finite-size charge corrections, 12 runs: 2 to 3 s each on 4 vCPUs (AMD EPYC), summing to 26 s.", "Its runs, timed or not, include those on the perfect crystal, and any on an element, but not those behind its hull of competing phases."]}}